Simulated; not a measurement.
{"formula": "CsBr", "space_group": "Pm-3m", "property": "sound speeds, the Debye temperature, and rough estimates of the thermal conductivity", "method": {"name": "Christoffel's equation for sound, starting from the crystal as relaxed in MS2", "program": "VASP 6.6.1", "run_in": "MS2", "by_quantity": ["Debye temperature, longitudinal speed of sound, transverse speed of sound: MS2, from the elastic constants"], "in_general": "The elastic constants, from strained cells in the ground state's own method, give the speeds and the Debye temperature. Cahill's model gives the conductivity of a glass, and Slack's formula a rough one for the crystal, with no scattering calculated and the anharmonicity guessed from Poisson's ratio. In our test on 51 measured crystals, with r²SCAN's elastic constants, Slack's was typically off by a factor of 2.6, either way. The ground state's own program gives the stresses. Our own scripts fit the elastic constants to them, and apply the published formulas."}, "values": {"longitudinal_sound_speed_of_a_polycrystal_in_km/s": 2.46, "shear_sound_speed_of_a_polycrystal_in_km/s": 1.42, "Debye_mean_of_the_sound_speeds_in_km/s": 1.57, "highest_sound_speed_in_any_direction_in_km/s": 2.62, "lowest_sound_speed_in_any_direction_in_km/s": 1.3, "acoustic_impedance_of_a_polycrystal_in_MRayl": 10.8, "Debye_temperature_from_the_elastic_constants_in_K": 136, "least_lattice_thermal_conductivity_at_300_K_by_Cahill's_model_in_W/(m_K)": 0.25, "lattice_thermal_conductivity_at_300_K_by_Slack's_formula_in_W/(m_K)": 2.7}, "structure": {"cell": {"a": 4.321}, "sites": [["Cs", "1a", 0, 0, 0], ["Br", "1b", 0.5, 0.5, 0.5]], "relaxed_in": "MS2", "starting_structure": "a measured one from the Crystallography Open Database"}, "notes_on_the_results": {"notes": ["Sound, from the elastic constants by VASP's MS2: in a polycrystal 2.46 km/s lengthwise and 1.42 in shear, from a bulk modulus of 14.7 GPa, a shear modulus of 8.8 GPa and a density of 4.38 g/cm³. Its acoustic impedance is 10.8 MRayl.", "The three waves' speeds in km/s are 2.62, 1.30 and 1.30 along a. Over all directions they range from 1.30 to 2.62.", "Debye temperature: 136 K, from a mean speed of 1.57 km/s, which is over the single crystal's directions and weights the slowest waves most.", "Cahill's model gives 0.25 W/(m K) at 300 K for the conductivity that its lattice would have as a glass, which is roughly the least that it could have.", "Slack's formula gives 2.7 W/(m K) at 300 K, for 2 atoms in the primitive cell and a Grüneisen parameter of 1.50, which is only guessed from Poisson's ratio, 0.25. No scattering of phonons was calculated."]}, "run_times": {"this_calculation": ["The learned potential PET-OMat, finite-difference Hessian to precondition DFT's relaxation, 2 runs (2 atoms): 1 s each on 4 vCPUs (AMD EPYC).", "VASP, MS2 relaxation in a fixed cell for the elastic constants, 2 runs (2 atoms, 256 k-points, 1 step): 42 to 45 s each on 4 vCPUs (AMD EPYC).", "Together these used 5.9 vCPU-minutes."]}}